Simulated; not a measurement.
{"formula": "CaYPd4Ge2", "space_group": "P-6m2", "property": "relaxed structure and formation energy", "method": {"name": "r²SCAN", "program": "dft", "known_error": "On alloys and other crystals with few anions or none in our tests, it missed measured formation enthalpies by 0.05 eV per atom and volumes by 1.5% on average. Its competing phases and elements may have used any of our builds. Put on one zero, their energies agreed within 0.13 meV per atom in nine of ten, but about one magnetic run in fifty ended in another state."}, "notes": ["A learned potential took the relaxation's first steps, and DFT finished it. No distortion of lower symmetry was looked for, except any that an order of spins or orbitals brings, so the crystal may be unstable against one.", "The hull is built from a list of measured and predicted phases of these elements, in the same method. Most of those were relaxed by a learned potential and then loosely by DFT, which in a few left the potential's cell as it was.", "In our tests the cohesive energies of 22 transition metals missed by 0.4 eV per atom on average, and a compound carries its elements' errors in proportion.", "The states at the Fermi level are averaged over about 0.1 eV.", "A label such as Pd1 counts that element's sites, in the structure's order.", "Our list of phases has no other structure of this formula, so none was compared."], "structure": {"cell": {"a": 4.346, "c": 9.204}, "sites": [["Ca", "1a", 0, 0, 0], ["Y", "1d", "1/3", "2/3", 0.5], ["Pd", "2g", 0, 0, 0.3303], ["Pd", "2h", "1/3", "2/3", 0.1831], ["Ge", "2i", "2/3", "1/3", 0.2525]], "relaxed_in": "r²SCAN", "before_relaxation": {"source": "a calculated one from the Open Quantum Materials Database", "space_group": "P-6m2", "cell": {"a": 4.385, "c": 9.223}, "sites": [["Ca", "1a", 0, 0, 0], ["Y", "1d", "1/3", "2/3", 0.5], ["Pd", "2g", 0, 0, 0.3321], ["Pd", "2h", "1/3", "2/3", 0.1786], ["Ge", "2i", "2/3", "1/3", 0.2522]]}}, "values": {"formation_energy_eV_per_atom": -0.778, "energy_above_hull_meV_per_atom": 87, "cohesive_energy_eV_per_atom": 4.57, "band_gap_eV": 0.0, "states_at_fermi_level_per_eV_per_atom": 0.49, "unenhanced_sommerfeld_coefficient_mJ_per_K2_per_mol_of_atoms": 1.17, "density_g_per_cm3": 7.72, "volume_Å3_per_atom": 18.82, "magnetic_order": "none", "dimensions_of_bonding": 3, "is_polar": false, "nearest_neighbours_Å": {"Pd–Ge": 2.59, "Y–Pd": 2.92, "Ca–Pd": 3.02}, "neighbours": {"Ca": "8 Pd (6 at 3.02 and 2 at 3.04 Å) and 6 Ge at 3.42 Å", "Y": "8 Pd (2 at 2.92 and 6 at 2.96 Å) and 6 Ge at 3.39 Å", "Pd1": "3 Ge at 2.61 Å, 4 Pd (3 at 2.85 and 1 at 3.12 Å), 3 Y at 2.96 Å and 1 Ca at 3.04 Å", "Pd2": "3 Ge at 2.59 Å, 3 Pd at 2.85 Å, 1 Y at 2.92 Å and 3 Ca at 3.02 Å", "Ge": "6 Pd (3 at 2.59 and 3 at 2.61 Å), 3 Y at 3.39 Å and 3 Ca at 3.42 Å [distorted icosahedron]"}, "lowest_mixture_of_other_formulas": [{"formula": "CaPd2Ge", "space_group": "Pnma", "share_of_atoms": 0.5, "formation_energy_eV_per_atom": -0.793, "structure_is_from": "Alexandria"}, {"formula": "YPd2Ge", "space_group": "Pnma", "share_of_atoms": 0.5, "formation_energy_eV_per_atom": -0.938, "structure_is_from": "the Materials Project"}], "energy_above_that_mixture_meV_per_atom": 87}, "notes_on_the_results": {"notes": ["The formation energy is relative to fcc Ca, hcp Y (ferromagnetic in r²SCAN, unlike the real metal; the moments lower that metal by about 40 meV per Y atom), fcc Pd (ferromagnetic in r²SCAN, unlike the real metal; the moments lower that metal by about 10 meV per Pd atom) and diamond Ge.", "No lower state came from starting with parallel or opposed spins."]}, "run_times": {"relaxation_and_ground_state": ["The learned potential PET-MAD, first guess at the structure, which DFT may not use (8 atoms): 15 s on 4 vCPUs (AMD EPYC).", "r²SCAN single point, 11 runs: from 12 s (8 atoms, 256 k-points, light settings) to 89 s (16 atoms, 128 k-points, spin-polarised, light settings) on 4 vCPUs (Intel Xeon), summing to 5.6 min.", "r²SCAN relaxation (8 atoms, 324 k-points, 6 steps): 33 s on 4 vCPUs (Intel Xeon).", "r²SCAN single point with band energies (8 atoms, 405 k-points, bands at 128 k-points): 85 s on 4 vCPUs (Intel Xeon).", "Together these used 31 vCPU-minutes."]}}